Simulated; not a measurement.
{"formula": "SrCu2Zn2", "space_group": "I4/mmm", "property": "optical response and colour of a metal", "method": {"name": "r²SCAN", "program": "dft", "known_error": "In our tests on 21 metals, its reflectance near 633 nm missed the measured one by 4 percentage points in the median, but by 19 to 28 in copper, TiN and AuAl₂, and in an earlier test by 38 in VN."}, "notes": ["The spectrum is that of independent particles, without local fields or spin–orbit coupling. The free electrons' damping isn't calculated, but taken as 0.1 eV. The transitions between bands are smeared by 0.1 eV, and their lifetimes, which would smooth peaks and dips, are left out.", "A reflectance is a flat surface's at normal incidence, and the colour is that of its mirror reflection in daylight. They and ε are means over polarisations. The film is free-standing and has that mean ε, and the sunlight is AM1.5G. The sphere is far smaller than the wavelength, and a value for a range is a mean over photon energy.", "r²SCAN puts the filled d bands of Cu too high, so any transitions from them begin too low, in a true metal by some tenths of an eV.", "The lowest plasmon is taken as the first energy at which ε₁ rises through zero with an ε₂ under 2, or under 5 if that zero is sharp. The strongest peak of energy loss can lie far higher. Over 8 eV ε₁ often grazes zero, so the plasmon can be many eV wide, and another zero could have counted. Its energy hasn't been tested against measurement."], "values": {"unscreened_plasma_energy_of_free_electrons_eV": 6.14, "least_unscreened_plasma_energy_over_polarisations_eV": 5.08, "polarisation_of_plasmon_and_onset": "across c", "lowest_plasmon_eV": 11.06, "interband_onset_eV": null, "reflectance_percent": {"450 nm": 65, "550 nm": 79, "633 nm": 80, "650 nm": 79}, "permittivity_at_633_nm": {"ε1": -20, "ε2": 13}, "interband_ε2": {"0.5 eV": 48, "0.75 eV": 44, "1 eV": 39, "1.25 eV": 29, "1.5 eV": 22, "2 eV": 11, "3 eV": 5.7, "5 eV": 2.8}, "plasmonic_quality_−ε1/ε2_at_633_nm": 1.6, "colour_CIELAB": {"L*": 91, "a*": -3, "b*": 10, "C*": 10}, "sunlight_absorbed_by_an_opaque_piece_percent": 23, "daylight_through_a_10_nm_film_percent": 35, "width_of_hyperbolic_range_eV": 0.0, "absorption_of_a_small_sphere_in_water_um2_per_um3": {"400 to 700 nm": 24, "700 to 1350 nm": 3.1}, "mean_interband_ε2_from_800_to_2500_nm": 36}, "structure": {"cell": {"a": 4.239, "c": 10.375}, "sites": [["Sr", "2a", 0, 0, 0], ["Cu", "4e", 0, 0, 0.3803], ["Zn", "4d", 0, 0.5, 0.25]], "relaxed_in": "r²SCAN", "starting_structure": "a calculated one from the Open Quantum Materials Database"}, "ground_state": {"method": "r²SCAN", "program": "dft", "energy_above_hull_meV_per_atom": 65, "magnetic_order": "none"}, "notes_on_the_results": {"notes": ["The free electrons' plasma energy is 6.14 eV (6.6 across c and 5.1 along c). The plasmon is given for light polarised across c, where the crystal conducts best. With the transitions between bands, the lowest plasmon lies at 11.06 eV, where that polarisation's ε₁ rises through zero and ε₂, with the free electrons' part, is 0.78. By axis, the lowest plasmons are: none under 8 eV across c and 7.12 eV along c.", "For light polarised across c, the ε₂ of the transitions between bands is already over 1 at 0.3 eV, the lowest energy that is looked at, so no onset is given. A clear window, in which it stays under 1 just above the plasmon, is looked for only where the plasmon lies under 5 eV.", "Between 0.5 and 5 eV, a small sphere of it in water absorbs with its most prominent peak at 4.88 eV, where its cross-section for each volume is 148 μm² per μm³ and ε is −2.4 + 2.6i for the polarisation that absorbs most. The sphere's plasmon needs ε₁ near −3.5 and a small ε₂.", "From 7.13 eV to 7.75 eV, ε₁ is negative for one polarisation and positive for another. But to count as hyperbolic it has to be larger in size than ε₂ in both, and no such range is 0.05 eV wide. Within that stretch it comes nearest at 7.32 eV, where ε is −0.35 + 2.4i across c and 0.34 + 2.3i along c."]}, "run_times": {"this_property": ["r²SCAN single point with independent-particle optics (5 atoms, 600 k-points, 72 bands, k·p interpolation between the k-points): 44 s on 4 vCPUs (AMD EPYC)."]}}